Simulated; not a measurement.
{"formula": "Ca3FeRhO6", "space_group": "R-3c", "property": "phonon spectrum", "method": {"name": "harmonic phonons by finite displacements in r²SCAN+U", "program": "The DFT code for the forces and phonopy 4.13 for the interpolation, with our own scripts for the force constants and sums", "known_error": "In our tests of r²SCAN on magnetic insulators, mostly with a U, the highest optical frequency at Γ, without any longitudinal shift, was typically 1% from the measured one and at worst 35% (17 crystals), and the entropy, which lacks the spins' part, up to 22% too low (4)."}, "notes": ["The force constants are from frozen waves at 6 distinct wavevectors, on a superlattice that is at least 12 Å across.", "Its magnetic state has less symmetry than its space group, as has any distortion that comes with it, which can split modes, and where it makes two kinds of one named point, the softer is listed.", "The LO–TO splitting is from Born charges and ε∞ found by perturbation theory with PBEsol+U, on the crystal as relaxed in PBEsol+U, with a U of 3.5 eV on Fe, so the longitudinal modes and the highest frequency are less sure than the rest.", "The optical frequencies at Γ are without the shift of the longitudinal modes.", "The sums over the modes are given whether or not the crystal survives to each temperature, and leave out anharmonicity, thermal expansion and the spins' part.", "An instability between the calculated wavevectors could be missed, as could a weak one to a uniform strain.", "The Debye temperature is that of a Debye spectrum with the same mean frequency, and can lie far from the usual one, which rests on the sound waves.", "The dispersion's lines are in the reciprocal axes of the conventional cell, and run from Γ up to the wave that doubles the primitive cell. A point with * is interpolated, which is least sure for the lowest branches, and can make a real mode imaginary. At ζ = 0 the longitudinal modes have their shift for that direction. The moments make some equivalent directions unlike. Each line is only one of those, and its indices don't say which.", "Wavevectors q are in the reciprocal axes of the conventional cell.", "The remaining notes are on the crystal's structure and ground state.", "In our tests on oxides, the gap in r²SCAN with a U missed measured ones by 0.5 eV on average, and was about as often too wide as too narrow.", "r²SCAN+U can choose the wrong magnetic order, or give one to a crystal that really has none."], "structure": {"cell": {"a": 9.144, "c": 10.783}, "sites": [["Ca", "18e", 0.3691, 0, 0.25], ["Fe", "6a", 0, 0, 0.25], ["Rh", "6b", 0, 0, 0], ["O", "36f", 0.0204, 0.1785, 0.3792]], "relaxed_in": "r²SCAN+U (U = 2.5 eV on Fe)", "starting_structure": "a measured one from the Crystallography Open Database"}, "values": {"has_imaginary_modes": false, "highest_frequency_cm-1": 666, "optical_frequencies_at_gamma_cm-1": [144, 146, 146, 152, 152, 159, 172, 172, 175, 175, 176, 189, 196, 198, 198, 214, 215, 215, 219, 222, 222, 222, 227, 250, 250, 253, 253, 255, 255, 258, 274, 280, 291, 310, 310, 310, 310, 343, 343, 372, 372, 380, 380, 382, 384, 384, 389, 398, 398, 468, 507, 547, 553, 553, 590, 598, 598, 600, 600, 629, 629, 631, 660], "highest_longitudinal_frequency_at_gamma_cm-1": 664, "frequencies_at_zone_boundary_cm-1": {"q = (1/2, 0, 1/2)": [84, 84, 103, 103, 143, 143, 156, 157, 172, 172, 180, 180, 184, 184, 186, 186, 197, 197, 199, 199, 203, 203, 210, 210, 225, 225, 246, 246, 249, 249, 258, 258, 278, 278, 304, 304, 319, 319, 333, 333, 346, 346, 353, 353, 372, 372, 374, 374, 400, 400, 431, 431, 486, 486, 564, 564, 571, 571, 595, 595, 618, 618, 647, 647, 649, 649], "q = (0, 1/2, 1)": [91, 108, 128, 130, 131, 131, 151, 153, 167, 167, 167, 168, 179, 181, 185, 187, 188, 192, 204, 205, 212, 213, 217, 222, 228, 232, 233, 239, 248, 257, 268, 271, 274, 275, 281, 292, 299, 307, 309, 328, 333, 336, 351, 372, 376, 377, 384, 388, 406, 413, 419, 450, 473, 484, 553, 559, 580, 581, 590, 604, 628, 629, 630, 632, 654, 666], "q = (0, 0, 3/2)": [127, 127, 144, 144, 144, 144, 153, 153, 160, 160, 160, 160, 178, 178, 178, 178, 178, 178, 211, 211, 211, 211, 215, 215, 236, 236, 236, 236, 244, 244, 244, 244, 258, 258, 295, 295, 316, 316, 324, 324, 324, 324, 381, 381, 381, 381, 396, 396, 396, 396, 419, 419, 475, 475, 576, 576, 576, 576, 604, 604, 633, 633, 633, 633, 651, 651]}, "dispersion_cm-1": {"(ζ, 0, 0)": {"ζ = 0": [0, 0, 0, 144, 146, 146, 152, 152, 159, 172, 172, 175, 175, 176, 189, 196, 198, 198, 214, 215, 216, 219, 222, 222, 227, 250, 250, 253, 253, 255, 255, 258, 274, 280, 291, 301, 310, 310, 310, 310, 343, 354, 372, 372, 380, 382, 384, 384, 389, 398, 398, 416, 468, 507, 547, 553, 557, 590, 598, 600, 600, 629, 629, 631, 660, 664], "ζ = 3/4*": [95, 109, 118, 120, 132, 150, 156, 156, 157, 160, 163, 173, 173, 176, 181, 190, 197, 200, 203, 206, 208, 213, 215, 223, 227, 233, 234, 245, 247, 248, 264, 268, 272, 275, 282, 291, 295, 310, 315, 317, 357, 358, 363, 363, 368, 376, 383, 392, 406, 408, 412, 442, 471, 486, 559, 560, 573, 586, 587, 610, 625, 626, 630, 635, 653, 665], "ζ = 3/2": [91, 108, 128, 130, 131, 131, 151, 153, 167, 167, 167, 168, 179, 181, 185, 187, 188, 192, 204, 205, 212, 213, 217, 222, 228, 232, 233, 239, 248, 257, 268, 271, 274, 275, 281, 292, 299, 307, 309, 328, 333, 336, 351, 372, 376, 377, 384, 388, 406, 413, 419, 450, 473, 484, 553, 559, 580, 581, 590, 604, 628, 629, 630, 632, 654, 666]}, "(ζ, ζ, 0)": {"ζ = 0": [0, 0, 0, 144, 146, 146, 152, 152, 159, 172, 172, 175, 175, 176, 189, 196, 198, 198, 214, 215, 216, 219, 222, 222, 227, 250, 250, 253, 253, 255, 255, 258, 274, 280, 291, 301, 310, 310, 310, 310, 343, 354, 372, 372, 380, 382, 384, 384, 389, 398, 398, 416, 468, 507, 547, 553, 557, 590, 598, 600, 600, 629, 629, 631, 660, 664], "ζ = 1/3*": [72, 87, 119, 135, 139, 143, 148, 159, 163, 166, 168, 172, 178, 181, 184, 190, 191, 194, 200, 202, 212, 215, 221, 222, 227, 236, 236, 240, 248, 257, 263, 265, 274, 277, 282, 292, 293, 315, 319, 334, 341, 341, 355, 358, 373, 378, 380, 395, 402, 409, 414, 443, 471, 492, 554, 560, 568, 590, 590, 600, 615, 630, 633, 633, 658, 666], "ζ = 1/2": [91, 108, 128, 130, 131, 131, 151, 153, 167, 167, 167, 168, 179, 181, 185, 187, 188, 192, 204, 205, 212, 213, 217, 222, 228, 232, 233, 239, 248, 257, 268, 271, 274, 275, 281, 292, 299, 307, 309, 328, 333, 336, 351, 372, 376, 377, 384, 388, 406, 413, 419, 450, 473, 484, 553, 559, 580, 581, 590, 604, 628, 629, 630, 632, 654, 666]}, "(0, 0, ζ)": {"ζ = 0": [0, 0, 0, 144, 146, 146, 152, 152, 162, 172, 172, 175, 175, 185, 189, 196, 198, 198, 214, 215, 215, 219, 221, 222, 222, 227, 250, 250, 253, 253, 255, 255, 258, 274, 291, 310, 310, 310, 310, 343, 343, 344, 372, 372, 380, 380, 384, 384, 389, 398, 398, 446, 468, 507, 553, 553, 590, 598, 598, 600, 600, 601, 629, 629, 631, 660], "ζ = 3/4*": [84, 84, 123, 128, 128, 149, 153, 158, 158, 166, 166, 168, 176, 177, 177, 178, 191, 191, 200, 212, 212, 217, 219, 219, 228, 231, 231, 240, 240, 264, 268, 272, 272, 294, 298, 298, 298, 310, 310, 340, 346, 346, 367, 367, 370, 370, 389, 390, 390, 410, 410, 444, 479, 483, 561, 561, 577, 579, 579, 617, 617, 619, 640, 640, 643, 660], "ζ = 3/2": [127, 127, 144, 144, 144, 144, 153, 153, 160, 160, 160, 160, 178, 178, 178, 178, 178, 178, 211, 211, 211, 211, 215, 215, 236, 236, 236, 236, 244, 244, 244, 244, 258, 258, 295, 295, 316, 316, 324, 324, 324, 324, 381, 381, 381, 381, 396, 396, 396, 396, 419, 419, 475, 475, 576, 576, 576, 576, 604, 604, 633, 633, 633, 633, 651, 651]}}, "density_of_states": {"bin_width_cm-1": 40, "percent_of_modes": [0, 1, 3, 8, 16, 13, 10, 7, 7, 9, 4, 2, 2, 1, 7, 6, 4]}, "mean_frequency_cm-1": 322, "mean_frequency_by_element_cm-1": {"Ca": 213, "Fe": 238, "Rh": 271, "O": 400}, "debye_temperature_of_the_mean_frequency_K": 618, "widest_gap_cm-1": 40, "branch_groups": [{"branches": 52, "range_cm-1": [0, 450], "kinetic_energy_percent": {"O": 45, "Ca": 34, "Fe": 11}}, {"branches": 2, "range_cm-1": [468, 507], "kinetic_energy_percent": {"O": 96}}, {"branches": 12, "range_cm-1": [547, 666], "kinetic_energy_percent": {"O": 91}}], "zero_point_energy_meV_per_atom": 59.9, "vibrational_free_energy_meV_per_atom": {"50 K": 60, "100 K": 59, "200 K": 50, "298 K": 33, "600 K": -56, "1000 K": -230}, "vibrational_entropy_J_per_K_mol_atoms": {"50 K": 0.7, "100 K": 4.1, "200 K": 12.7, "298 K": 20.0, "600 K": 35.4, "1000 K": 47.7}, "isochoric_heat_capacity_J_per_K_mol_atoms": {"50 K": 2.2, "100 K": 8.3, "200 K": 16.4, "298 K": 20.0, "600 K": 23.5, "1000 K": 24.4}, "isochoric_specific_heat_at_298_K_J_per_g_K": 0.588, "mean_on_site_force_constant_N_per_m": {"Ca": 118, "Fe": 218, "Rh": 597, "O": 176}, "rms_displacement_along_one_axis_at_298_K_Å": {"Ca": 0.078, "Fe": 0.067, "Rh": 0.055, "O": 0.085}, "rms_displacement_along_one_axis_at_0_K_Å": {"Ca": 0.047, "Fe": 0.039, "Rh": 0.029, "O": 0.058}, "rms_displacement_by_axis_at_298_K_Å": {"Ca": {"c": 0.081, "perpendicular to c": 0.076}, "Fe": {"c": 0.064, "perpendicular to c": 0.069}, "Rh": {"c": 0.052, "perpendicular to c": 0.056}, "O": {"c": 0.081, "perpendicular to c": 0.087}}}, "ground_state": {"method": "r²SCAN+U", "program": "dft", "energy_above_hull_meV_per_atom": 10, "magnetic_order": "antiferromagnetic"}, "notes_on_the_results": {"notes": ["The zone's boundary is listed only where a wave doubles the cell. The softest mode there has 30% of its kinetic energy on O, 26% on Ca, 25% on Rh and 18% on Fe, and moves the atoms mostly perpendicular to c.", "The forces are those of its calculated antiferromagnetic order at 0 K."]}, "run_times": {"this_property": ["r²SCAN+U single point, 161 runs (spin-polarised): from 67 s (44 atoms, 64 k-points) to 5.5 min (88 atoms, 32 k-points) on 16 vCPUs (AMD EPYC), summing to 7.8 h.", "PBEsol+U single point, 2 runs (44 atoms, spin-polarised): 20 s (24 k-points) and 33 s (72 k-points) on 16 vCPUs (AMD EPYC).", "PBEsol+U relaxation (44 atoms, 24 k-points, spin-polarised, 6 steps): 26 s on 16 vCPUs (AMD EPYC).", "PBEsol+U single point with band energies, 2 runs (44 atoms, 72 k-points, spin-polarised): 34 s (bands at 11 k-points) and 61 s (bands at 56 k-points) on 16 vCPUs (AMD EPYC).", "PBEsol+U DFPT permittivity and Born charges with their ground state (44 atoms, 54 k-points, 96-point k-mesh for the field's response in a reduced basis, spin-polarised): 15 min on 32 vCPUs (AMD EPYC).", "phonopy, phonon spectrum and thermal properties from given force constants (22 atoms): 18 s on 4 vCPUs (Intel Xeon).", "phonopy, phonon density of states from given force constants (22 atoms): 7 s on 4 vCPUs (Intel Xeon).", "phonopy, phonon dispersion from given force constants (22 atoms): 2 s on 4 vCPUs (Intel Xeon).", "Together these used 134 vCPU-hours."]}}